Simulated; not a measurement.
{"formula": "ZnO", "space_group": "P6_3mc", "property": "the optical frequencies, with the atoms that move in each", "method": {"name": "lattice dynamics at Γ, starting from the crystal as relaxed in revTPSS", "program": "VASP 6.6.1", "run_in": "revTPSS", "as_run": ["VASP calculated the vibrations at Γ from displacements in revTPSS, for the relaxed crystal."], "in_general": "The harmonic frequencies at the zone centre of the primitive cell are calculated in the ground state's own method and magnetic order, for a metal or an insulator. They leave out the longitudinal shift, anharmonicity and the rest of the zone, so they can't show that a crystal is stable. Against 15 or more crystals' measurements, r²SCAN's and HSE06's highest frequency was typically 2 or 3% off, more if soft. Our DFT code gives the force constants, or VASP the forces on displaced atoms, from which our own scripts take them. The scripts impose the crystal's symmetry and the acoustic sum rule, and find the modes."}, "notes": ["VASP calculated the vibrations at Γ from displacements in revTPSS, for the relaxed crystal."], "structure": {"cell": {"a": 3.26, "c": 5.24}, "sites": [["Zn", "2b", "1/3", "2/3", 0], ["O", "2b", "1/3", "2/3", 0.3803]], "relaxed_in": "revTPSS", "starting_structure": "a measured one from the Crystallography Open Database"}, "values": {"lowest_optical_vibration_at_Γ_in_cm⁻¹": 82, "highest_vibration_at_Γ_without_the_longitudinal_shift_in_cm⁻¹": 523}, "notes_on_the_results": {"notes": ["Optical vibrations at Γ in cm⁻¹, each with the element that has the largest share of its kinetic energy: 82 (×2, 85% Zn), 245 (98% Zn), 368 (80% O), 391 (×2, 80% O), 423 (×2, 85% O), 523 (98% O). In a polar crystal these are the transverse frequencies.", "Each element's frequency in cm⁻¹, if one of its atoms moved in every primitive cell, all in step, with the other atoms held, as a root mean square over sites and directions: Zn 190 and O 393. That leaves out the forces between an atom and its own copies, the nearest 3.3 Å away, so an atom that moved alone could be far faster. The root mean square of all the frequencies at Γ, with the three acoustic ones as zero, is 309 cm⁻¹."]}, "run_times": {"this_calculation": ["VASP, revTPSS forces in one displaced cell for Γ phonons, 4 runs (4 atoms, 1,008 k-points): 51 to 65 s each on 16 vCPUs, summing to 3.8 min."]}}